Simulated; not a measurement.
{"formula": "Cs3Cr2Br9", "space_group": "P6_3/mmc", "property": "lattice thermal conductivity", "of": {"temperature_K": 600}, "method": {"name": "the phonons' Boltzmann equation with three-phonon, four-phonon and isotope scattering but none by spins, and wave-like tunnelling between branches, on forces from r²SCAN+U+rVV10", "program": "The DFT code, phono3py 4.13 and FourPhonon 1.3, with our own scripts for the force constants", "known_error": "In our tests near 300 K, some in PBEsol, crystals that were too anharmonic for this method or had imaginary modes came out at 0.3 to 4 times the measured value."}, "notes": ["An element's sites are numbered in the order in which the structure lists them.", "Wavevectors q are in the reciprocal axes of the conventional cell.", "The remaining notes are on the crystal's structure and ground state.", "In our tests on five chlorides and bromides, the gap in r²SCAN with a U was up to 1.5 eV too narrow.", "r²SCAN+U+rVV10 can choose the wrong magnetic order, or give one to a crystal that really has none."], "caution": "Some of these results are doubtful; see the notes after them.", "values": {"conductivity_W_per_m_K": null}, "structure": {"cell": {"a": 7.481, "c": 18.653}, "sites": [["Cs", "2b", 0, 0, 0.25], ["Cs", "4f", "1/3", "2/3", 0.076], ["Cr", "4f", "1/3", "2/3", 0.6605], ["Br", "6h", 0.5124, 0.0248, 0.25], ["Br", "12k", 0.174, 0.348, 0.5895]], "relaxed_in": "r²SCAN+U+rVV10 (U = 1 eV on Cr)", "starting_structure": "a measured one from the Crystallography Open Database"}, "ground_state": {"method": "r²SCAN+U+rVV10", "program": "dft", "energy_above_hull_meV_per_atom": 0, "magnetic_order": "antiferromagnetic"}, "notes_on_the_results": {"notes": ["The conductivity isn't settled, since in displacements as large as thermal motion's at 600 K the cubic forces are 31.2% of the harmonic ones, and we trust force constants of the lattice at rest only up to 30%. The fitted force constants give no imaginary phonon.", "Its phonons' widths are on average 9.4% of their frequencies, where we trust this perturbation theory only up to 8%. Without four-phonon scattering, whose calculated rates are unsure once they are so high, the mean width would be 5.7%. The solution itself came to 0.29 W/(m K), as a mean over directions. That and the figures below may be far off, and count as no values. In our tests, crystals that were too anharmonic mostly came out at 0.4 to 0.9 times their measured conductivities, but CuI at 4 times. The force constants were fitted to the forces in 22 randomly displaced supercells, with Born charges found by perturbation theory with PBEsol+U, on the crystal as relaxed in that, with a U of 2.8 eV on Cr.", "By direction, the solution came to 0.28 W/(m K) in the plane of a and b, and 0.31 along c.", "The forces are those of the antiferromagnetic state that was calculated, at 0 K. Its spins then have less symmetry than the crystal, so the fit averages the force constants over their domains, and misses the harmonic forces by 0.4%. Heat that the spins carry is left out, and so is their scattering of phonons. That scattering would lower the lattice's part, above all where the spins are disordered. In our test at 300 K, MnF₂, MnO and MnTe, and NiO and Fe₂O₃ with a U, came out at 0.7 to 1.4 times their measured conductivities, but Cr₂O₃ at 3.4 times.", "The heat capacity is 1.27 MJ/(m³ K). In displacements as large as classical thermal motion's, the cubic forces are 31% of the harmonic ones. The strongest bonds set that figure, which says little of a loosely held atom. Over all the modes, most of which carry little heat, the phonons' widths are on average 9.4% of their frequencies, and would be 5.7% without four-phonon scattering. Four-phonon collisions make 19% of the scattering of those that carry the heat.", "Half of the heat is carried by phonons below 22 cm⁻¹, and nine tenths below 46, in a spectrum that reaches 293 and whose widest gap runs from 174 to 248. Half is carried by free paths of over 6.0 nm, in modes that hold 0.91% of the heat capacity. Half is carried by phonons that are faster than 1.3 km/s, and half by those that live longer than 3.6 ps. These medians follow whichever modes still carry the heat, so more scattering can raise them.", "By frequency, in steps of 10 cm⁻¹ from zero, the shares of the heat are 10, 36, 23, 18, 5, 3, 2 and 1%, with 4% above 80. By branch, counted from the lowest at each wavevector, the first 6 carry 18, 22, 15, 7, 13 and 6%, and the other 78 together 19%.", "These are the 8 modes with the largest shares of the heat on this mesh of 243 wavevectors, each with its number of equivalent wavevectors, its frequency, speed and lifetime, and their joint share: branch 3 at q = (1/9, 0, 0), ×6, 15 cm⁻¹, 2.5 km/s, 10 ps, 6.9%; branch 2 at q = (1/9, 0, 1/3), ×12, 13 cm⁻¹, 1.5 km/s, 10 ps, 5.2%; branch 2 at q = (1/9, 0, 0), ×6, 8 cm⁻¹, 1.4 km/s, 17 ps, 3.8%; branch 1 at q = (1/9, 0, 1/3), ×12, 11 cm⁻¹, 1.4 km/s, 9.3 ps, 3.6%; branch 1 at q = (1/9, 0, 0), ×6, 7 cm⁻¹, 1.2 km/s, 20 ps, 3.5%; branch 5 at q = (0, 0, 1/3), ×2, 15 cm⁻¹, 2.4 km/s, 12 ps, 3.2%; branch 5 at q = (1/9, 0, 1/3), ×12, 19 cm⁻¹, 1.6 km/s, 5.0 ps, 2.7%; branch 5 at q = (1/9, 1/9, 1/3), ×12, 27 cm⁻¹, 2.1 km/s, 3.2 ps, 2.4%. The modes nearest Γ also stand for the longer waves that the mesh misses, so their shares, and those of the lowest frequencies, depend on the mesh. The four-phonon rates are sampled at random, so the lifetime and share of a mode that is scattered mostly that way can be far off.", "It would be 19% higher without four-phonon scattering, the same with one isotope of each element, and the same by relaxation times, which treat every collision as resisting the flow. Tunnelling between modes gives 40% of it, or 0.12 W/(m K), which is left out of the shares of the heat above. Our own correction for the longest sound waves, which phono3py's mesh samples poorly, gives 8% of the conductivity. In grains of 100 nm, whose walls scatter every phonon, it is 0.28 W/(m K), or 97% as much. That includes 0.12 W/(m K) of tunnelling, which was calculated again with the walls' scattering added to the modes' widths. Of the heat in those grains, tunnelling aside, half is carried below 23 cm⁻¹ and nine tenths below 50, and the lowest three branches carry 53%. With tunnelling, the conductivity within such a grain is 0.27 W/(m K) along a, 0.27 along b and 0.29 along c. Tunnelling isn't calculated again for the mean values without four-phonon scattering and with one isotope of each element, but is held at 0.12 W/(m K).", "By the fitted force constants, the lowest optical mode at Γ is 21 cm⁻¹, moving the atoms mostly perpendicular to c, with 62% of its kinetic energy on Br (34% on Br2 and 28% on Br1) and 28% on Cs (16% on Cs1 and 12% on Cs2); and the lowest mode of the waves that double the cell, at A, is 11 cm⁻¹, moving the atoms mostly perpendicular to c, with 59% of its kinetic energy on Br (40% on Br2 and 19% on Br1) and 33% on Cs (23% on Cs2 and 10% on Cs1). Under 40 cm⁻¹ the fit can be off by tens of cm⁻¹, and can hide a weak instability. A mode can be low because its atoms are heavy, so these shares needn't show which atom is held most loosely.", "At 600 K its phonons are strongly damped. Heat then also shifts their frequencies, which is left out, and can change the value by a third or more.", "A separate calculation of its harmonic spectrum, by frozen waves, found no imaginary mode at its own wavevectors."]}, "run_times": {"this_property": ["Drawing of randomly displaced supercells: 2 s on 4 vCPUs (AMD EPYC).", "r²SCAN+U+rVV10 single point, 26 runs (spin-polarised): from 37 s (168 atoms, 1 k-point) to 4.1 min (280 atoms, 2 k-points) on 16 vCPUs (AMD EPYC), summing to 50 min.", "PBEsol+U single point, 2 runs (56 atoms, spin-polarised): 14 s (6 k-points) and 40 s (30 k-points) on 16 vCPUs (AMD EPYC).", "PBEsol+U relaxation (56 atoms, 6 k-points, spin-polarised, 5 steps): 27 s on 16 vCPUs (AMD EPYC).", "PBEsol+U single point with band energies, 2 runs (56 atoms, 30 k-points, spin-polarised): 70 s (bands at 17 k-points) and 72 s (bands at 28 k-points) on 16 vCPUs (AMD EPYC).", "PBEsol+U DFPT permittivity and Born charges with their ground state (56 atoms, 12 k-points, further k-points of its own for the field's response, spin-polarised): 2.5 min on 16 vCPUs (AMD EPYC).", "phono3py and FourPhonon, phonon Boltzmann transport with three-phonon scattering and randomly sampled four-phonon processes, after a fit of force constants to given forces (28 atoms, 243 three-phonon q-points): 4.5 min on 16 vCPUs (AMD EPYC).", "Together these used 16 vCPU-hours."]}}